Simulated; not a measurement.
{"formula": "Ba2Mn2NpN6", "space_group": "R-3m", "property": "relaxed structure and formation energy", "method": {"name": "r²SCAN", "program": "dft", "known_error": "On compounds of Pa to Cm in our tests, with or without rVV10, it missed over 50 measured formation enthalpies by 0.07 to 0.08 eV per atom and 147 volumes by 2.2% on average."}, "notes": ["A learned potential took the relaxation's first steps, and DFT finished it. No distortion of lower symmetry was looked for, except any that an order of spins or orbitals brings, so the crystal may be unstable against one.", "The values with spin–orbit coupling rest on a further run, with no atom moved and the spins started along c. All the others leave it out. With Pa to Cm we haven't tested the coupling's effect on the formation energy against measurement, and it can differ much between functionals and between programs.", "The hull is built from a list of measured and predicted phases of these elements, in the same method. Most of those were relaxed by a learned potential and then loosely by DFT, which in a few left the potential's cell as it was.", "In our tests the cohesive energies of 22 transition metals missed by 0.4 eV per atom on average, and a compound carries its elements' errors in proportion.", "In our tests the cohesive energies of Th to Cm missed by up to 1 eV per atom.", "The states at the Fermi level are averaged over about 0.1 eV.", "Our list of phases has no other structure of this formula, so none was compared.", "A partly filled 5f shell has several states in r²SCAN, and a calculation can end in one that is up to 0.1 eV per atom above the lowest, with another gap and another ranking of the magnetic orders. In our tests, r²SCAN's volumes for metals with moments on uranium, plutonium or americium ran from 6% too small to 15% too large.", "The moments on neptunium are the spins alone, without the orbital moment, which opposes the spin and is usually as large or larger. The real moments on neptunium, and their order, may be quite different, and in many such metals they vanish.", "Neptunium has no stable isotope, so this crystal is radioactive.", "DFT can miss strong correlation in the 5f bands of neptunium, so the real states at the Fermi level may be quite different.", "r²SCAN can give a metal moments that are too large, or that the real one lacks, and can choose the wrong order."], "caution": "Some of these results are doubtful; see the notes after them.", "structure": {"cell": {"a": 5.965, "c": 16.879}, "sites": [["Ba", "6c", 0, 0, 0.2297], ["Mn", "6c", 0, 0, 0.4309], ["Np", "3a", 0, 0, 0], ["N", "18h", 0.162, 0.838, 0.5909]], "relaxed_in": "r²SCAN", "before_relaxation": {"source": "a calculated one from the Alexandria database", "space_group": "R-3m", "cell": {"a": 5.971, "c": 16.742}, "sites": [["Ba", "6c", 0, 0, 0.2314], ["Mn", "6c", 0, 0, 0.4359], ["Np", "3a", 0, 0, 0], ["N", "18h", 0.1619, 0.8381, 0.5911]]}}, "values": {"formation_energy_eV_per_atom": -0.909, "energy_above_hull_meV_per_atom": 40, "cohesive_energy_eV_per_atom": 4.87, "band_gap_eV": 0.0, "states_at_fermi_level_per_eV_per_atom": 0.31, "unenhanced_sommerfeld_coefficient_mJ_per_K2_per_mol_of_atoms": 0.74, "density_g_per_cm3": 6.76, "volume_Å3_per_atom": 15.76, "magnetic_order": "antiferromagnetic", "kind_of_order_is_decided_in_this_method": true, "net_moment_μB_per_formula_unit": 0.0, "formation_energy_with_spin_orbit_eV_per_atom": -0.928, "band_gap_with_spin_orbit_eV": 0.0, "states_at_fermi_level_with_spin_orbit_per_eV_per_atom": 0.35, "dimensions_of_bonding": 3, "is_polar": false, "nearest_neighbours_Å": {"Mn–N": 1.71, "Np–N": 2.18, "Ba–N": 3.02}, "neighbours": {"Ba": "12 N (6 at 3.02, 3 at 3.14 and 3 at 3.46 Å) and 4 Mn (1 at 3.40 and 3 at 3.45 Å) [BaN₁₂ cuboctahedron]", "Mn": "3 N at 1.71 Å and 1 Mn at 2.33 Å [MnN₃, with angles of 116°]", "Np": "6 N at 2.18 Å [NpN₆ octahedron]", "N": "1 Mn at 1.71 Å, 1 Np at 2.18 Å and 4 Ba (2 at 3.02, 1 at 3.14 and 1 at 3.46 Å)"}, "shortest_distances_of_other_pairs_Å": {"Mn–Np": 3.82, "Ba–Np": 3.86}, "lowest_mixture_of_other_formulas": [{"formula": "BaMnN2", "space_group": "Cmce", "share_of_atoms": 0.727, "formation_energy_eV_per_atom": -0.817, "structure_is_from": "the Materials Project"}, {"formula": "Np16N25", "space_group": "R3", "share_of_atoms": 0.233, "formation_energy_eV_per_atom": -1.52, "structure_is_by_analogy": true}, {"formula": "N2", "space_group": "Pa-3", "share_of_atoms": 0.04, "formation_energy_eV_per_atom": -0.016, "structure_is_from": "the Materials Project"}], "energy_above_that_mixture_meV_per_atom": 40}, "notes_on_the_results": {"notes": ["Through its 12 N, Ba shares faces with 6 Ba, 1 Mn and 4 Np, edges with 3 Mn, and corners with 12 Ba and 3 Mn. Through its 3 N, Mn shares a face with 1 Ba, edges with 3 Ba, and corners with 3 Ba and 3 Np. Through its 6 N, Np shares faces with 8 Ba, and corners with 6 Mn.", "The formation energy is relative to bcc Ba, antiferromagnetic δ-Mn (lower in r²SCAN than its usual form), α-Np and N₂ molecules.", "Without a U, r²SCAN may turn an insulating nitride with moments into a metal: in our tests HSE06 opened a gap of over 0.3 eV in 12 of 40 such metals."]}, "run_times": {"relaxation_and_ground_state": ["The learned potential PET-OMat, first guess at the structure, which DFT may not use (11 atoms): 7 s on 4 vCPUs (Intel Xeon).", "r²SCAN single point, 8 runs (11 atoms): from 24 s (4×4×4 k-mesh, spin-polarised) to 78 s (196 k-points, spin-polarised, light settings) on 4 vCPUs (Intel Xeon), summing to 6.0 min.", "r²SCAN single point, 25 runs (spin-polarised): from 13 s to 3.2 min (both of those: 22 atoms, 108 k-points, light settings) on 16 vCPUs (Intel Xeon), summing to 22 min.", "r²SCAN relaxation, 7 runs (spin-polarised): from 86 s (11 atoms, 245 k-points, 7 steps) to 6.0 min (22 atoms, 338 k-points, 8 steps) on 16 vCPUs (Intel Xeon), summing to 26 min.", "r²SCAN single point with band energies (22 atoms, 338 k-points, bands at 94 k-points, spin-polarised): 78 s on 16 vCPUs (Intel Xeon).", "r²SCAN single point with density of states (22 atoms, 50 k-points, 400-point k-mesh for the density of states, spin-polarised): 28 s on 16 vCPUs (Intel Xeon).", "r²SCAN+SOC single point with density of states (22 atoms, 50 k-points, 400-point k-mesh for the density of states): 7.5 min on 16 vCPUs (Intel Xeon).", "Together these used 16 vCPU-hours."]}}